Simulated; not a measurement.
{"formula": "C15H18O4", "space_group": "P2_1", "property": "relaxed structure and formation energy", "method": {"name": "r²SCAN+rVV10", "program": "dft", "known_error": "On molecular and organic crystals with hydrogen in our tests, none with a Hubbard U, it put 14 formation energies 0.1 eV per atom below their measured enthalpies, and made volumes 5% too small, on average. Its competing phases and elements may have used any of our builds. Put on one zero, their energies agreed within 0.13 meV per atom in nine of ten, but about one magnetic run in fifty ended in another state."}, "notes": ["The hull is built from a list of measured and predicted phases of these elements, in the same method. Most of those were relaxed by a learned potential and then loosely by DFT, which in a few left the potential's cell as it was.", "The formation energy leaves out zero-point energy, which matters with so much hydrogen.", "The cohesive energy is relative to free atoms, and not to free molecules.", "An organic compound can lie far above the hull and still keep, since its bonds change only over high barriers.", "The groups are judged by their atoms' distances, and leave out bonds to metals.", "A label such as C1 counts that element's sites, in the structure's order.", "The formation energy is relative to graphite, H₂ molecules and O₂ molecules.", "Our list of phases has no other structure of this formula, so none was compared.", "In a crystal of molecules, the gap in r²SCAN+rVV10 was typically 35 to 45% narrower than by G₀W₀ in our tests."], "values": {"formation_energy_eV_per_atom": -0.271, "energy_above_hull_meV_per_atom": 163, "cohesive_energy_eV_per_atom": 4.84, "band_gap_eV": 3.82, "gap_is_direct": false, "least_direct_gap_eV": 3.88, "density_g_per_cm3": 1.33, "volume_Å3_per_atom": 8.84, "magnetic_order": "none", "covalent_groups_of_non_metals_per_formula_unit": {"C15H18O4": 1}, "dimensions_of_bonding": 0, "is_polar": true, "nearest_neighbours_Å": {"H–O": 0.98, "C–H": 1.08, "C–O": 1.21, "C–C": 1.39}, "neighbours": {"C1 and C14": "3 H at 1.09 Å and 1 C at 1.51 to 1.52 Å", "C2 and C5": "1 H at 1.09 Å and 3 C at 1.50 to 1.54 Å", "C3": "2 O at 1.21 and 1.34 Å (124° apart) and 1 C at 1.50 Å", "C4": "2 H at 1.09 Å (110° apart), 1 O at 1.46 Å and 1 C at 1.49 Å (O–C–C 107°)", "C6": "2 H at 1.09 and 1.10 Å (107° apart) and 2 C at 1.51 and 1.53 Å (C–C–C 106°)", "C7, C9, C12, C13 and C15": "1 H at 1.08 Å and 2 C at 1.39 Å (C–C–C 120 to 121°)", "C8": "3 C (2 at 1.39 and 1 at 1.49 Å)", "C10": "1 O at 1.44 Å and 3 C (1 at 1.51 and 2 at 1.54 Å)", "C11": "1 O at 1.21 Å and 2 C at 1.51 and 1.54 Å", "H1, H2, H3, H4, H5, H6, H7, H8, H9, H10, H11, H12, H13, H14, H16, H17 and H18": "1 C at 1.08 to 1.10 Å", "H15": "1 O at 0.98 Å, facing 1 O at 1.84 Å (O–H···O 165°)", "O1 and O4": "1 C at 1.21 Å", "O2": "2 C at 1.34 and 1.46 Å (117° apart)", "O3": "1 H at 0.98 Å and 1 C at 1.44 Å"}, "lowest_mixture_of_other_formulas": [{"formula": "CH4", "space_group": "I-43m", "share_of_atoms": 0.338, "formation_energy_eV_per_atom": -0.258, "structure_is_from": "the Materials Project"}, {"formula": "C", "share_of_atoms": 0.338}, {"formula": "H2O", "space_group": "R-3", "share_of_atoms": 0.324, "formation_energy_eV_per_atom": -1.067, "structure_is_from": "the Materials Project"}], "energy_above_that_mixture_meV_per_atom": 163}, "structure": {"cell": {"a": 11.694, "b": 4.821, "c": 12.126, "beta": 106.83}, "sites": [["C", "2a", 0.0053, 0, 0.1432], ["C", "2a", 0.1181, 0.3692, 0.8878], ["C", "2a", 0.1362, 0.2249, 0.691], ["C", "2a", 0.1455, 0.137, 0.5005], ["C", "2a", 0.1825, 0.4069, 0.7949], ["C", "2a", 0.206, 0.4952, 0.995], ["C", "2a", 0.2107, 0.4271, 0.3578], ["C", "2a", 0.2328, 0.2078, 0.4361], ["C", "2a", 0.2939, 0.496, 0.3006], ["C", "2a", 0.3152, 0.352, 0.8567], ["C", "2a", 0.328, 0.4681, 0.978], ["C", "2a", 0.3393, 0.0598, 0.4566], ["C", "2a", 0.3991, 0.3446, 0.32], ["C", "2a", 0.4034, 0.4609, 0.798], ["C", "2a", 0.4219, 0.1263, 0.3984], ["H", "2a", 0.0004, 0.2212, 0.1612], ["H", "2a", 0.0453, 0.9764, 0.0726], ["H", "2a", 0.0655, 0.9044, 0.2199], ["H", "2a", 0.0537, 0.1844, 0.451], ["H", "2a", 0.1107, 0.1462, 0.9011], ["H", "2a", 0.1276, 0.5409, 0.342], ["H", "2a", 0.1524, 0.9203, 0.5278], ["H", "2a", 0.1755, 0.6235, 0.7666], ["H", "2a", 0.1905, 0.7192, 0.9995], ["H", "2a", 0.2031, 0.4057, 0.0768], ["H", "2a", 0.2776, 0.6704, 0.2417], ["H", "2a", 0.3565, 0.8882, 0.5171], ["H", "2a", 0.3809, 0.6734, 0.7692], ["H", "2a", 0.4006, 0.332, 0.7233], ["H", "2a", 0.4139, 0.0263, 0.9154], ["H", "2a", 0.4624, 0.3982, 0.2735], ["H", "2a", 0.4939, 0.4566, 0.8566], ["H", "2a", 0.5035, 0.0064, 0.4145], ["O", "2a", 0.0736, 0.0218, 0.6863], ["O", "2a", 0.1752, 0.3116, 0.6036], ["O", "2a", 0.3287, 0.0589, 0.8791], ["O", "2a", 0.4226, 0.5137, 0.0499]], "relaxed_in": "r²SCAN+rVV10", "before_relaxation": {"source": "a measured one from the Crystallography Open Database", "space_group": "P2_1", "cell": {"a": 11.839, "b": 4.987, "c": 12.29, "beta": 107.05}, "sites": [["C", "2a", 0.0047, 0, 0.147], ["C", "2a", 0.1188, 0.3788, 0.8859], ["C", "2a", 0.1382, 0.227, 0.6933], ["C", "2a", 0.1491, 0.1337, 0.5065], ["C", "2a", 0.1832, 0.4108, 0.7946], ["C", "2a", 0.2042, 0.5132, 0.9901], ["C", "2a", 0.2115, 0.4162, 0.3648], ["C", "2a", 0.2342, 0.2024, 0.4411], ["C", "2a", 0.2911, 0.482, 0.3061], ["C", "2a", 0.3147, 0.3641, 0.8573], ["C", "2a", 0.3255, 0.4805, 0.9761], ["C", "2a", 0.3377, 0.057, 0.4572], ["C", "2a", 0.3933, 0.3328, 0.3215], ["C", "2a", 0.4019, 0.4768, 0.8005], ["C", "2a", 0.4168, 0.1207, 0.3973], ["H", "2a", 0.0004, 0.186, 0.1656], ["H", "2a", 0.0372, 0.9839, 0.0843], ["H", "2a", 0.0543, 0.9066, 0.2117], ["H", "2a", 0.0685, 0.1669, 0.4605], ["H", "2a", 0.1132, 0.1875, 0.9019], ["H", "2a", 0.1424, 0.5152, 0.3532], ["H", "2a", 0.1564, 0.9462, 0.5284], ["H", "2a", 0.1735, 0.5965, 0.7673], ["H", "2a", 0.185, 0.7016, 0.9931], ["H", "2a", 0.1999, 0.4273, 0.0596], ["H", "2a", 0.276, 0.6268, 0.2563], ["H", "2a", 0.3543, 0.9155, 0.5087], ["H", "2a", 0.3829, 0.6609, 0.7805], ["H", "2a", 0.3978, 0.3754, 0.7331], ["H", "2a", 0.4003, 0.0465, 0.9052], ["H", "2a", 0.446, 0.3751, 0.2809], ["H", "2a", 0.4804, 0.4656, 0.8521], ["H", "2a", 0.4855, 0.0208, 0.4081], ["O", "2a", 0.0751, 0.035, 0.6889], ["O", "2a", 0.1792, 0.3051, 0.6075], ["O", "2a", 0.3299, 0.08, 0.8771], ["O", "2a", 0.4186, 0.5273, 0.0476]]}}, "measured": ["Measured at 120 K: a = 11.839 Å, b = 4.987 Å, c = 12.290 Å and β = 107.05° (Journal of the American Chemical Society, 2009; COD 4105071). The relaxed volume is 5.7% smaller. In the measured cell, the relaxed fractional coordinates put every atom but H within 0.12 Å of its measured place, and every H within 0.30 Å. A measured place of H is often rough, above all where it was found with X-rays, which hardly see H and put it too near the atom that it is bonded to."], "notes_on_the_results": {"notes": ["DFT reaches this structure both by itself and after a learned potential has taken the relaxation's first steps. No distortion of lower symmetry was looked for, except any that an order of spins or orbitals brings, so the crystal may be unstable against one.", "Its volume ends 6% smaller than in the measured structure from which it began. The calculation leaves out thermal and zero-point expansion.", "The strongest bonds, judged by their lengths, form separate C₁₅H₁₈O₄ groups, and the shortest contact between those is H–O at 1.84 Å. Between atoms other than H it is O–O at 2.79 Å.", "No moments survive from a start with parallel spins.", "The band gap is indirect, from Γ to a point near k = (0, 0.43, 0.44). The least direct gap lies at a point near k = (0, 0.48, 0). Here k is in the reciprocal axes of the conventional cell."]}, "run_times": {"relaxation_and_ground_state": ["The learned potential PET-MAD, first guess at the structure, which DFT may not use (74 atoms): 63 s on 4 vCPUs (AMD EPYC).", "r²SCAN+rVV10 single point, 2 runs (74 atoms, 16 k-points, spin-polarised): 28 to 30 s each on 16 vCPUs (Intel Xeon).", "r²SCAN+rVV10 relaxation, 4 runs (74 atoms): from 26 s (12 k-points, 6 steps) to 78 s (16 k-points, 13 steps) on 16 vCPUs (Intel Xeon), summing to 3.8 min.", "r²SCAN+rVV10 single point with band energies, 4 runs (74 atoms, 16 k-points): from 23 s (bands at 12 k-points) to 66 s (bands at 47 k-points) on 16 vCPUs (Intel Xeon), summing to 2.8 min.", "Together these used 2.1 vCPU-hours."]}}